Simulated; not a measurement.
{"formula": "SrAgScSe3", "space_group": "P2_1/m", "property": "Seebeck coefficient against doping and temperature", "of": {"carriers": "electrons"}, "method": {"name": "Boltzmann equation at a constant relaxation time, on HSE06's bands with spin–orbit coupling, as our own script fitted them to its levels and r²SCAN's", "program": "The DFT code and BoltzTraP2 26.3.1", "known_error": "In our tests on 16 doped crystals with gaps under 1 eV in r²SCAN, it missed 66 measured coefficients by 20 μV/K in the median, and nine in ten by under 70. Our checks add no k-points between the lines that a note describes, so a value can occasionally be off by several times what they show, above all where many bands cross near an edge, as in a supercell."}, "notes": ["Each mass is that of one parabolic band with as many electrons and the same conductivity or Seebeck coefficient.", "The values without an axis are for grains of all orientations side by side. In so low a symmetry the axes are the conductivity's principal ones, which are found anew at each doping and temperature.", "While one sign of carrier conducts, the coefficient depends on how the relaxation time changes with energy, and not on its length. The second set of values has scattering in proportion to the density of states, which in doped crystals missed measurements by more, nearly always falling short, and sometimes had the wrong sign.", "The highest power factor is sought among the dopings of 10¹⁷ to 10²¹ per cm³ that give the coefficient the carriers' own sign, and leave the Fermi level within 0.5 eV of the gap.", "Doping only moves the Fermi level in the static crystal's bands, which is crude at 10²¹ per cm³. Phonon drag and polarons are left out, and whether the crystal can be so doped or so heated isn't calculated.", "The remaining notes are on the crystal's structure and ground state.", "r²SCAN puts Cu's and Ag's filled d levels too high, so such a compound's gap is typically 0.6 to 1.1 eV too narrow, and can close."], "structure": {"cell": {"a": 8.125, "b": 4.069, "c": 9.232, "beta": 105.75}, "sites": [["Ag", "2e", 0.0919, 0.25, 0.089], ["Sr", "2e", 0.212, 0.25, 0.7521], ["Sc", "2e", 0.6774, 0.25, 0.6604], ["Se", "2e", 0.1021, 0.25, 0.3728], ["Se", "2e", 0.5551, 0.25, 0.3545], ["Se", "2e", 0.7231, 0.25, 0.9675]], "relaxed_in": "r²SCAN", "starting_structure": "a calculated one from the Alexandria database"}, "values": {"net_doping_per_cm3": [1e+18, 1e+19, 1e+20, 1e+21], "seebeck_coefficient_microvolt_per_K": {"300 K": [-440, -247, -92, -19], "600 K": [-531, -334, -151, -36], "900 K": [-580, -382, -192, -52]}, "seebeck_coefficient_with_scattering_by_density_of_states_microvolt_per_K": {"300 K": [-388, -197, -58, 1], "600 K": [-481, -286, -116, 2], "900 K": [-534, -337, -153, -3]}, "seebeck_coefficient_by_axis_microvolt_per_K": {"best conducting": {"300 K": [-443, -250, -96, -21], "600 K": [-537, -340, -157, -41], "900 K": [-586, -389, -198, -60]}, "second": {"300 K": [-439, -246, -91, -15], "600 K": [-530, -334, -150, -27], "900 K": [-577, -380, -188, -38]}, "third": {"300 K": [-422, -227, -55, -45], "600 K": [-490, -292, -102, -74], "900 K": [-535, -338, -150, -98]}}, "conductivity_over_relaxation_time_1e18_per_ohm_m_s": {"300 K": [0.055, 0.54, 5.1, 35], "600 K": [0.051, 0.5, 4.8, 34], "900 K": [0.047, 0.47, 4.5, 32]}, "conductivity_over_relaxation_time_by_axis_1e18_per_ohm_m_s": {"best conducting": {"300 K": [0.076, 0.76, 7.4, 57], "600 K": [0.073, 0.73, 7.1, 56], "900 K": [0.071, 0.7, 6.9, 54]}, "second": {"300 K": [0.075, 0.75, 7.0, 44], "600 K": [0.07, 0.69, 6.6, 42], "900 K": [0.065, 0.64, 6.2, 40]}, "third": {"300 K": [0.012, 0.12, 0.84, 3.5], "600 K": [0.0089, 0.087, 0.66, 3.5], "900 K": [0.0068, 0.066, 0.54, 3.5]}}, "undoped_seebeck_coefficient_microvolt_per_K": {"600 K": -163, "900 K": -169}, "undoped_seebeck_coefficient_with_scattering_by_density_of_states_microvolt_per_K": {"600 K": -393, "900 K": -366}, "undoped_seebeck_coefficient_by_axis_microvolt_per_K": {"best conducting": {"600 K": 138, "900 K": 36}, "second": {"600 K": -783, "900 K": -601}, "third": {"600 K": 129, "900 K": 132}}, "undoped_conductivity_over_relaxation_time_1e18_per_ohm_m_s": {"600 K": 5.7e-06, "900 K": 0.00093}, "undoped_conductivity_over_relaxation_time_by_axis_1e18_per_ohm_m_s": {"best conducting": {"600 K": 1e-05, "900 K": 0.0017}, "second": {"600 K": 5.6e-06, "900 K": 0.00093}, "third": {"600 K": 1.3e-06, "900 K": 0.00018}}, "undoped_carriers_of_each_sign_per_cm3": {"600 K": 64000000000000.0, "900 K": 1.2e+16}, "fermi_level_above_the_conduction_band_bottom_eV": {"300 K": [-0.07, 0.0, 0.11, 0.49], "600 K": [-0.19, -0.07, 0.09, 0.48], "900 K": [-0.34, -0.16, 0.05, 0.47]}, "conductivity_mass_in_electron_masses": {"300 K": [0.52, 0.52, 0.56, 0.81], "600 K": [0.56, 0.56, 0.59, 0.83], "900 K": [0.6, 0.6, 0.62, 0.87]}, "seebeck_mass_in_electron_masses": {"300 K": [0.66, 0.66, 0.7, 0.63], "600 K": [0.67, 0.67, 0.66, 0.61], "900 K": [0.65, 0.65, 0.64, 0.59]}, "highest_power_factor_over_relaxation_time_1e10_W_per_m_K2_s": {"300 K": 4.5, "600 K": 11, "900 K": 17}, "doping_at_that_power_factor_per_cm3": {"300 K": 5e+19, "600 K": 1e+20, "900 K": 2e+20}, "seebeck_coefficient_at_that_power_factor_microvolt_per_K": {"300 K": -128, "600 K": -154, "900 K": -159}, "gap_of_these_bands_eV": 1.4}, "ground_state": {"method": "r²SCAN", "program": "dft", "energy_above_hull_meV_per_atom": 18, "magnetic_order": "none"}, "notes_on_the_results": {"notes": ["The bands are r²SCAN's, corrected by a fit to HSE06's own levels at 36 k-points. Near the edges the fit misses a point that is left out of it by about 2 meV, on average.", "The bands have a gap of 1.40 eV, against a gap of 0.88 eV in r²SCAN with spin–orbit coupling.", "Within 0.3 eV of their bottom, the conduction bands have minima at the zone-boundary point k = (0, 0, 0.5) (one valley). Here k is in the reciprocal axes of the conventional cell. Valleys with a barrier of under 15 meV between them count as one. Where two bands cross, the interpolation can make the crossing look like a valley.", "The sums count the calculated bands' states within 1.2 eV of the band edges, with BoltzTraP2's limit on the Fermi function's argument (fd._FD_XMAX) set to 60. For the second set, our script finds the mean squared velocity at each energy in bins of 0.005 meV, on up to eight randomly shifted k-meshes.", "BoltzTraP2 interpolated the bands from 417 k-points that symmetry leaves distinct, and misses further points near the edges by about 1 meV. The crystal's lattice planes lie up to 8.9 Å apart, so each k-point near a band edge was put on a line of 12 across the zone, at right angles to those planes. As a check, the sums were repeated with lines of half as many, and with a Fourier series that is smoother from one line to the next, each time with other random shifts. That changes the given tables of Seebeck coefficients and conductivities by 1% or less, with a coefficient's size taken as at least 86 μV/K and at most 500.", "The undoped values hang on the gap, and the coefficient above all on the assumption that electrons and holes have the same relaxation time. At 600 and 900 K they hold only for a perfect crystal, since a real one's defects can outnumber so few carriers. At 300 K so few carriers cross the gap that they aren't given."]}, "run_times": {"this_property": ["r²SCAN+SOC single point with band energies, 8 runs (12 atoms, 72 k-points): from 13 s (bands at 4 k-points) to 66 s (bands at 59 k-points) on 16 vCPUs, summing to 4.2 min.", "Gaussian-process model of a hybrid's correction to the bands, 3 runs: 1 to 2 s each on 4 vCPUs (AMD EPYC), summing to 4 s.", "HSE06+SOC single point with band energies, 3 runs (12 atoms, 12 k-points, light settings): from 3.6 min (bands at 9 k-points) to 5.4 min (bands at 12 k-points) on 16 vCPUs (Intel Xeon), summing to 14 min.", "r²SCAN+SOC single point with band energies, 3 runs (12 atoms, 72 k-points): from 36 s (bands at 61 k-points) to 47 s (bands at 60 k-points) on 16 vCPUs (Intel Xeon), summing to 2.1 min.", "BoltzTraP2, band interpolation and Boltzmann transport, 3 runs (12 atoms, 8 bands): from 8 s (417 irreducible k-points) to 9 s (300 irreducible k-points) on 4 vCPUs (AMD EPYC), summing to 26 s.", "BoltzTraP2, band interpolation and search for valleys (12 atoms, 8 bands, 242 irreducible k-points): 3 s on 4 vCPUs (AMD EPYC).", "Together these used 5.6 vCPU-hours."]}}